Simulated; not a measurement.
{"formula": "HfTiMn2", "space_group": "P4/mmm", "property": "optical response and colour of a metal", "method": {"name": "r²SCAN", "program": "dft", "known_error": "In our tests on 21 metals, its reflectance near 633 nm missed the measured one by 4 percentage points in the median, but by 19 to 28 in copper, TiN and AuAl₂, and in an earlier test by 38 in VN."}, "notes": ["The spectrum is that of independent particles, without local fields or spin–orbit coupling. The free electrons' damping isn't calculated, but taken as 0.1 eV. The transitions between bands are smeared by 0.1 eV, and their lifetimes, which would smooth peaks and dips, are left out.", "A reflectance is a flat surface's at normal incidence, and the colour is that of its mirror reflection in daylight. They and ε are means over polarisations. The film is free-standing and has that mean ε, and the sunlight is AM1.5G. The sphere is far smaller than the wavelength, and a value for a range is a mean over photon energy. The dip is the lowest clear local minimum from 390 to 750 nm, and its place is only rough.", "These are the figures of the magnetic order that is given, and can change much with that order. The plasma energy and colour can be far off if the moments are false.", "The lowest plasmon is taken as the first energy at which ε₁ rises through zero with an ε₂ under 2, or under 5 if that zero is sharp. The strongest peak of energy loss can lie far higher. Over 8 eV ε₁ often grazes zero, so the plasmon can be many eV wide, and another zero could have counted. Its energy hasn't been tested against measurement.", "The remaining notes are on the crystal's structure and ground state.", "r²SCAN can give a metal moments that are too large, or that the real one lacks, and can choose the wrong order.", "r²SCAN's large moments on Mn made several metals' volumes over 5% too large in our tests."], "structure": {"cell": {"a": 4.493, "c": 3.229}, "sites": [["Hf", "1a", 0, 0, 0], ["Ti", "1c", 0.5, 0.5, 0], ["Mn", "2e", 0, 0.5, 0.5]], "relaxed_in": "r²SCAN", "starting_structure": "a calculated one from the Alexandria database"}, "values": {"unscreened_plasma_energy_of_free_electrons_eV": 5.89, "least_unscreened_plasma_energy_over_polarisations_eV": 5.83, "polarisation_of_plasmon_and_onset": "none, as they are those of the mean ε", "lowest_plasmon_eV": 17.1, "interband_onset_eV": null, "reflectance_percent": {"450 nm": 40, "550 nm": 37, "633 nm": 36, "650 nm": 36}, "permittivity_at_633_nm": {"ε1": 1.9, "ε2": 8.5}, "dip_in_reflectance": {"wavelength_nm": 620, "reflectance_percent": 36}, "interband_ε2": {"0.5 eV": 36, "0.75 eV": 21, "1 eV": 16, "1.25 eV": 9.6, "1.5 eV": 7.2, "2 eV": 8.4, "3 eV": 14, "5 eV": 10}, "colour_CIELAB": {"L*": 67, "a*": 0, "b*": -4, "C*": 4}, "sunlight_absorbed_by_an_opaque_piece_percent": 42, "daylight_through_a_10_nm_film_percent": 40, "width_of_hyperbolic_range_eV": 0.0, "absorption_of_a_small_sphere_in_water_um2_per_um3": {"400 to 700 nm": 16, "700 to 1350 nm": 9.9}, "mean_interband_ε2_from_800_to_2500_nm": 16}, "ground_state": {"method": "r²SCAN", "program": "dft", "energy_above_hull_meV_per_atom": 111, "magnetic_order": "ferrimagnetic"}, "notes_on_the_results": {"notes": ["The free electrons' plasma energy is 5.89 eV (5.8 across c and 6.0 along c). The mean ε₁ first rises through zero at 1.84 eV, but with an ε₂ of 7.8 that is too damped to count as a plasmon. The lowest zero that is sharp, or has little loss, is the plasmon at 17.10 eV.", "Up to 8 eV, the mean ε₂ of the transitions between bands has a local peak of 15 at 3.2 eV. It is already over 1 at 0.3 eV, the lowest energy that is looked at, so no onset is given. A clear window, in which it stays under 1 just above the plasmon, is looked for only where the plasmon lies under 5 eV.", "Between 0.5 and 5 eV, a small sphere of it in water absorbs with its most prominent peak at 1.72 eV, where its cross-section for each volume is 24 μm² per μm³ and ε is −3.1 + 7.3i for the polarisation that absorbs most. By 5 eV that cross-section has risen further, to 52. The sphere's plasmon needs ε₁ near −3.5 and a small ε₂.", "From 4.23 eV to 4.38 eV, ε₁ is negative for one polarisation and positive for another, and that is the widest of several such stretches. But to count as hyperbolic it has to be larger in size than ε₂ in both, and no such range is 0.05 eV wide. Within that stretch it comes nearest at 4.31 eV, where ε is −0.50 + 14i across c and 0.47 + 13i along c."]}, "run_times": {"this_property": ["r²SCAN single point with independent-particle optics (4 atoms, 3,328 k-points, 832-point k-mesh for the optics, 79 bands, k·p interpolation between the k-points, spin-polarised): 2.4 min on 4 vCPUs (Intel Xeon)."]}}